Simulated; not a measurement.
{"formula": "TiCrGe", "space_group": "I4/mmm", "property": "magnetic ground state among collinear orders", "method": {"name": "r²SCAN", "program": "our DFT code", "known_error": "On metals of V to Ni other than oxides and halides in our tests, it told rightly whether a magnet has a net moment or is an antiferromagnet in 82 of 96, made strong magnets' net moments 14% too large on average, and gave moments to 13 of 22 that have no magnetic order. Its competing phases and elements may have used any of our builds. Put on one zero, their energies agreed within 0.13 meV per atom in nine of ten, but about one magnetic run in fifty ended in another state."}, "notes": ["The moments are spins alone, and a site's is that within a sphere whose radius is about 0.4 of its atom's shortest bond.", "r²SCAN puts the magnetic metals Cr, Fe and Co too low in energy beside many of their compounds, so one that has been made can seem unstable, most of all where that element is among its competing phases.", "Plain r²SCAN's moments in the antiferromagnetic metals that we tested were about right where the measured ones are large, but 1 to 2 μB too high where those are about 2 μB or less. Plain r²SCAN also gives moments, small or large, to many metals that have no magnetic order.", "r²SCAN's large moments on Cr made several metals' volumes over 5% too large in our tests."], "caution": "Some of these results are doubtful; see the notes after them.", "structure": {"cell": {"a": 3.632, "c": 13.859}, "sites": [["Ti", "4e", 0, 0, 0.1776], ["Cr", "4c", 0, 0.5, 0], ["Ge", "4e", 0, 0, 0.3653]], "relaxed_in": "r²SCAN", "starting_structure": "a calculated one from the Alexandria database"}, "values": {"magnetic_order": "antiferromagnetic", "kind_of_order_is_decided_in_this_method": true, "net_moment_μB_per_formula_unit": 0.0, "site_moments_μB": {"Cr": [2.81, -2.81]}, "list_of_orders": [{"order": "the ground state's order (spins opposed in all of the Cr–Cr pairs at 2.57 Å and all at 6.93 Å)", "energy_meV_per_magnetic_atom": -593}, {"order": "spins opposed in all of the Cr–Cr pairs at 2.57 Å and none at 6.93 Å", "energy_meV_per_magnetic_atom": -551}, {"order": "spins opposed in half of the Cr–Cr pairs at 2.57 Å and none at 6.93 Å", "energy_meV_per_magnetic_atom": -246}, {"order": "spins opposed in half of the Cr–Cr pairs at 2.57 Å and half at 6.93 Å", "energy_meV_per_magnetic_atom": -222}, {"order": "parallel spins", "energy_meV_per_magnetic_atom": 0}]}, "ground_state": {"method": "r²SCAN", "program": "our DFT code", "energy_above_hull_meV_per_atom": 2}, "repeats": [{"of": "relaxation and ground state", "report": ["VASP relaxed TiCrGe again in r²SCAN, from our DFT code's structure but with its own starting spins, with VASP's own PAW files and energies of the elements. Our DFT code's values are in brackets.", "It has space group I4/mmm, with a = 3.633 Å (3.632 Å), c = 13.873 Å (13.859 Å), and no atom shifted by more than 0.004 Å within the cell.", "Formation energy: −0.447 eV per atom (−0.444).", "Volume: 15.26 Å³ per atom (15.23).", "Gap: 0.00 eV (0.00).", "Net moment: 0.00 μB per formula unit (0.00).", "Largest site moment: 2.82 μB (2.81).", "Magnetism: antiferromagnetic, with no net moment. Spins are opposed in all of the Cr–Cr pairs at 2.57 Å and in none at 3.63 Å. The spins form alternating (101) layers, 1.8 Å apart. The moments within atomic spheres, whose radii are about 0.4 of each atom's shortest bond and so grow with it, are Cr ±2.82 μB.", "This is the lowest state found from 22 collinear starts. On one structure close to the final one, rougher runs with fewer k-points give the states these energies in meV per Cr, by the share of Cr–Cr pairs that are opposed: this order (all at 2.57 Å and all at 6.94 Å), −623; all at 2.57 Å and none at 6.94 Å, −583; half at 2.57 Å and none at 6.94 Å, −258; half at 2.57 Å and half at 6.94 Å, −252; parallel, 0. With each relaxed and with the full k-points, this state lies 276 meV per Cr below parallel spins. The list leaves out further states, from −66 up."], "run_times": {"this_calculation": ["VASP, r²SCAN single point, 22 runs: from 71 s (6 atoms, 75 k-points, spin-polarised, light settings) to 96 min (12 atoms, 196 k-points, spin-polarised, light settings) on 4 vCPUs, summing to 4.3 h.", "VASP, r²SCAN single point, 10 runs (spin-polarised): from 3.9 min (6 atoms, 512 k-points) to 3.6 h (24 atoms, 128 k-points, light settings) on 16 vCPUs, summing to 7.6 h.", "The learned potential PET-OMat, finite-difference Hessian to precondition DFT's relaxation, 9 runs: from 5 s to 13 s (both of those: 6 atoms) on 4 vCPUs, summing to 84 s.", "VASP, r²SCAN relaxation, 8 runs (spin-polarised): from 5.4 min (6 atoms, 243 k-points, 5 steps) to 3.0 h (24 atoms, 64 k-points, 6 steps) on 16 vCPUs, summing to 4.9 h.", "VASP, r²SCAN relaxation (12 atoms, 288 k-points, spin-polarised, 3 steps): 31 min on 32 vCPUs (AMD EPYC).", "VASP, r²SCAN single point with band energies (6 atoms, 512 k-points, bands at 220 k-points, spin-polarised): 10 min on 16 vCPUs (Intel Xeon).", "Together these used 237 vCPU-hours."]}}], "notes_on_the_results": {"notes": ["By their coarse meshes of k-points, the list's energies can be several meV off.", "Spins are opposed in all of the Cr–Cr pairs at 2.57 Å and in none at 3.63 Å. The spins form alternating (101) layers, 1.8 Å apart.", "This is the lowest state found from 22 collinear starts. The list's distances and energies, per Cr, are from rougher runs with fewer k-points, on one structure close to the final one. With the two compared states relaxed and with the full k-points, this state lies 281 meV per Cr below parallel spins. The list leaves out further states, from −32 up."]}}